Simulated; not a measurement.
{"formula": "YUCl6", "space_group": "R-3", "property": "effective masses", "method": {"name": "r²SCAN+U without spin–orbit coupling or phonons, as the bare bands' conductivity masses, averaged over each edge's carriers at 300 K", "program": "The DFT code and BoltzTraP2 26.3.1"}, "notes": ["A carrier's mass is the harmonic mean over directions.", "The distance to the next band is the least at one k-point, among the states within 0.1 eV of the edge.", "A density-of-states mass is that of one band with both spins which would hold as many carriers.", "The moments are held in their order, which a real crystal may have lost at 300 K. Another order, even of nearly the same energy, can halve or double a heavy mass.", "Values are capped at 50 mₑ. A heavier mass is only rough, and the interpolation's noise can make it far too light.", "These masses can depend strongly on the U, and with the same U two codes differed by a quarter in one of our tests. Real carriers in such a crystal may hop as small polarons, which are left out.", "In reality an actinide's 5f bands are much changed by spin–orbit coupling and by correlation, which are left out, so the figures for any edge that is made of them are only a rough guide.", "Coordinates of k are in the reciprocal axes of the conventional cell.", "The remaining notes are on the crystal's structure and ground state.", "The ground state's moments on uranium are the spins alone, without the orbital moments that spin–orbit coupling brings. The real moments on uranium, and their order, may be quite different, or they may vanish.", "In our tests on UO₂, CeO₂ and CeF₃, the gap in r²SCAN+U was about 1 to 3 eV too narrow (against the measured gaps in Chen and Kaltsoyannis, J. Phys. Chem. C 126, 11426, 2022; Lukens et al., Chemical Science, 2023; and Itoh et al., Journal of Luminescence, 2009).", "With spin–orbit coupling a gap in r²SCAN+U is usually too narrow, so it needn't be nearer the real one than the gap without.", "r²SCAN+U can choose the wrong magnetic order, or give one to a crystal that really has none."], "caution": "Some of these results are doubtful; see the notes after them.", "structure": {"cell": {"a": 6.673, "c": 18.77}, "sites": [["Y", "3a", 0, 0, 0], ["U", "3b", 0, 0, 0.5], ["Cl", "18f", 0.0106, 0.3405, 0.7479]], "relaxed_in": "r²SCAN+U (U = 1 eV on uranium)", "starting_structure": "a calculated one from the Alexandria database"}, "values": {"electron_mass_mₑ": 4.1, "electron_masses_by_direction_mₑ": {"in the ab plane": 4.0, "along c": 4.4}, "electron_density_of_states_mass_mₑ": 5.7, "effective_density_of_conduction_states_at_300_K_per_cm3": 3.4e+20, "conduction_bottom_at": "zone-boundary point k = (0, 0.5, 1)", "distance_to_the_next_conduction_band_of_its_spin_eV": 0.06, "distance_to_the_conduction_bottom_of_the_other_spin_eV": 0.21, "hole_mass_mₑ": "over 50", "hole_masses_by_direction_mₑ": {"in the ab plane": "over 50", "along c": "over 50"}, "hole_density_of_states_mass_mₑ": 33, "effective_density_of_valence_states_at_300_K_per_cm3": 4.7e+21, "valence_top_at": "zone-boundary point k = (0, 0.5, 1)", "distance_to_the_next_valence_band_of_its_spin_eV": 0.0, "distance_to_the_valence_top_of_the_other_spin_eV": 2.96}, "ground_state": {"method": "r²SCAN+U", "program": "dft", "energy_above_hull_meV_per_atom": 52, "magnetic_order": "ferromagnetic", "kind_of_order_is_decided_in_this_method": false}, "notes_on_the_results": {"notes": ["Holes, whose edge lies at the zone-boundary point k = (0, 0.5, 1): 100 mₑ in the ab plane and 95 along c, with a harmonic mean of 100. Their density-of-states mass, that of one band with both spins which would hold as many carriers as all their valleys do, is 32.9 mₑ. At the edge's own wavevector, the next band of its spin lies 0.01 eV lower. Among the states within 0.1 eV of the edge, that vertical distance falls to zero. The other spin's edge lies about 2.96 eV lower.", "The remaining notes are on the crystal's structure and ground state.", "The magnetic order is undecided, since the lowest states are too close to rank with confidence.", "The gap depends on the order: in r²SCAN+U and on the same k-points, another state, with opposed spins and no net moment, has a gap that is 0.10 eV wider."], "on_the_method": {"known_error": "We have no test on magnets or on bands as narrow as its electrons' and holes', whose masses depend strongly on the functional and the U, and whose real carriers often hop as small polarons."}}, "run_times": {"this_property": ["r²SCAN+U single point with band energies, 5 runs (8 atoms, 200 k-points, spin-polarised): from 24 s (bands at 40 k-points) to 51 s (bands at 259 k-points) on 16 vCPUs (Intel Xeon), summing to 3.5 min.", "BoltzTraP2, band interpolation and Boltzmann transport (8 atoms, 12 bands, 505 irreducible k-points): 9 s on 4 vCPUs (AMD EPYC).", "Together these used 57 vCPU-minutes."]}}